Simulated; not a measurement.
{"formula": "KNa2SbSe4", "space_group": "I-42m", "property": "effective masses", "method": {"name": "r²SCAN+rVV10 without spin–orbit coupling or phonons, as the bare bands' conductivity masses, averaged over each edge's carriers at 300 K", "program": "The DFT code and BoltzTraP2 26.3.1", "known_error": "In our tests against HSE06 with spin–orbit coupling, r²SCAN's mean masses were 8% off for the electrons of 12 semiconductors and 13% off for the holes of nine, which were mostly too light."}, "notes": ["A carrier's mass is the harmonic mean over directions.", "The distance to the next band is the least at one k-point, among the states within 0.1 eV of the edge.", "Spin–orbit coupling on its heavy atoms can change the masses markedly.", "Spin–orbit coupling splits a degenerate valence top, and can make the holes' density-of-states mass lighter.", "Coordinates of k are in the reciprocal axes of the conventional cell.", "The remaining notes are on the crystal's structure and ground state.", "The gap in r²SCAN+rVV10 is typically 20 to 30% too narrow, by our tests."], "values": {"electron_mass_mₑ": 0.74, "electron_masses_by_direction_mₑ": {"in the ab plane": 0.8, "along c": 0.66}, "electron_density_of_states_mass_mₑ": 0.7, "effective_density_of_conduction_states_at_300_K_per_cm3": 1.5e+19, "conduction_bottom_at": "zone-boundary point k = (0, 0, 1)", "distance_to_the_next_conduction_band_eV": 2.08, "hole_mass_mₑ": 1.8, "hole_masses_by_direction_mₑ": {"in the ab plane": 2.1, "along c": 1.4}, "hole_density_of_states_mass_mₑ": 2.9, "effective_density_of_valence_states_at_300_K_per_cm3": 1.3e+20, "valence_top_at": "zone-boundary point k = (0, 0, 1)", "distance_to_the_next_valence_band_eV": 0.0}, "structure": {"cell": {"a": 7.592, "c": 8.41}, "sites": [["K", "2a", 0, 0, 0], ["Na", "4d", 0, 0.5, 0.25], ["Sb", "2b", 0, 0, 0.5], ["Se", "8i", 0.1928, 0.1928, 0.3364]], "relaxed_in": "r²SCAN+rVV10", "starting_structure": "a calculated one from the Alexandria database"}, "ground_state": {"method": "r²SCAN+rVV10", "program": "dft", "energy_above_hull_meV_per_atom": 13, "magnetic_order": "none"}, "notes_on_the_results": {"notes": ["Two bands meet at the valence top, to within 5 meV."]}, "run_times": {"this_property": ["r²SCAN+rVV10 single point with band energies, 3 runs (8 atoms, 45 k-points): from 10 s (bands at 5 k-points) to 30 s (bands at 77 k-points) on 4 vCPUs (Intel Xeon), summing to 57 s.", "r²SCAN+rVV10 single point with band energies, 3 runs (8 atoms, 45 k-points): from 16 s (bands at 151 k-points) to 34 s (bands at 320 k-points) on 16 vCPUs, summing to 75 s.", "BoltzTraP2, band interpolation and Boltzmann transport (8 atoms, 4 bands, 239 irreducible k-points): 7 s on 4 vCPUs (AMD EPYC).", "Together these used 24 vCPU-minutes."]}}